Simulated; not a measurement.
{"title": "In dissolved in NbC", "series": ["Guests in NbC, between the sites", "Guests in NbC, on the C site", "Guests in NbC, on the Nb site", "In in conducting carbides, between the sites", "In in conducting carbides, on a metal's site", "In in conducting carbides, on a non-metal's site"], "method": "Plane-wave PAW DFT in our DFT code, in a neutral periodic cell of the ideal crystal, of fixed size, at 0 K, with no zero-point energy or spin–orbit coupling. The learned potentials PET-MAD-S 1.6 and PET-OMat-S 1.0 proposed starting structures, and give none of the values. r²SCAN relaxed them with quicker settings: a 2×2×2 k-mesh, a smearing of 0.2 eV, coarser grids, larger cores for a host's late metals, and plane waves that fade out around 390 eV. r²SCAN's energies are single points at those structures, on a 5×5×5 mesh (interpolated from a coarser one) with that cutoff at 390 eV and a search for lower electronic and magnetic states, and are extrapolated from a smearing of 0.1 eV to none. PBEsol, RPBE and optB86b-vdW gave single points on the coarse mesh, with spin only where r²SCAN has moments and with those structures stretched to each one's own lattice, and take r²SCAN's correction for the mesh.", "definitions": "A solution energy is that of putting one guest atom in the crystal, and is positive where that costs energy. The guest comes from body-centred tetragonal In. A removed host atom goes to a reservoir at either of two limits. Each is where the host meets that pure element (body-centred cubic Nb; diamond) or, if that comes first, where the other element's vacancies cost nothing. Each method has its own limits, which are named as in r²SCAN. These are outer bounds, which ignore antisites, the host's other compounds and any that the guest would form. A relaxation volume is by how much the defect would swell a free crystal, from the cell's pressure. The strain energy is roughly what that swelling would take off the solution energy, and hasn't been taken off. A route's highest saddle includes the making of any vacancy, and so is its activation energy in equilibrium, along its easiest direction. Routes and sites that aren't listed aren't compared, and may be lower.", "known_errors": "These solution energies haven't been checked against measurements. Interstitials' barriers in compounds haven't been checked against measurements. In compounds, activation energies were on average 51% off the measured ones, and 9 of 10 were too high. That misses our mark for the values. In tests, a final mesh 1.6 times as dense moved 9 solution energies by 0.03 eV on average (0.9% of their size, and 0.06 eV at most). Cells of twice the size moved 15 solution energies by 0.05 eV on average (1.4% of their size, and 0.19 eV at most). VASP in our DFT code's place moved 9 solution energies by 0.01 eV on average (0.3% of their size, and 0.03 eV at most).", "doubts": ["Some of these results are doubtful; see the notes after them."], "host": {"name": "NbC", "structure": "rock salt", "space_group": "Fm-3m (225)", "r²SCAN lattice constants, Å": [4.482, 4.482, 4.482], "r²SCAN bulk modulus, GPa": 311, "supercell": "128 sites, at least 12.68 Å from their images", "formation energy, eV per atom": {"r²SCAN": -0.69, "PBEsol": -0.63, "RPBE": -0.61, "optB86b-vdW": -0.65}, "r²SCAN mean Bader charges, e": {"Nb": 1.85, "C": -1.85}, "r²SCAN chemical potentials, in eV from the pure elements'": {"Nb-rich (where C vacancies cost nothing)": {"Nb": -1.32, "C": -0.06}, "C-rich": {"Nb": -1.38, "C": 0.0}}}, "sites": {"on the Nb site": {"solution energy, eV": {"against pure Nb": {"r²SCAN": 4.91, "PBEsol": 5.16, "RPBE": 5.1, "optB86b-vdW": 5.13}, "Nb-rich (where C vacancies cost nothing)": {"r²SCAN": 3.59, "optB86b-vdW": 3.95}, "C-rich": {"r²SCAN": 3.52, "optB86b-vdW": 3.83}}, "agreement": "r²SCAN, PBEsol, RPBE and optB86b-vdW put its value against pure Nb from 4.91 to 5.16 eV, a spread of 5% of r²SCAN's value.", "in r²SCAN": {"guest's nearest atoms' distances, Å": {"C": [2.31, 2.31, 2.31, 2.31, 2.31, 2.32]}, "guest's Bader charge, e": 1.49, "guest's Bader volume, Å³": 11.4, "guest's moment, μB": 0.0, "relaxation volume, Å³": 3.6, "those distances in the perfect crystal, Å": {"C": [2.24, 2.24, 2.24, 2.24, 2.24, 2.24]}, "guest's distance from the site, Å": 0.0, "largest move of a host atom, Å": 0.07, "strain energy of the fixed cell, eV": 0.01, "atoms around the guest (x y z from it, Å)": "C 0.00 -2.31 0.00; C -2.31 0.00 0.00; C 0.00 0.00 -2.31; C 0.00 0.01 2.31; C 2.31 0.01 0.00; C 0.00 2.32 0.00; Nb 2.26 0.00 2.25; Nb 0.01 -2.25 -2.26; Nb -2.26 -2.26 0.02; Nb -2.26 0.01 -2.26; Nb 0.00 2.26 2.25; Nb 2.26 2.26 0.00; Nb 0.00 2.27 -2.26; Nb 2.27 0.00 -2.26; Nb 2.27 -2.26 0.00; Nb -2.26 0.00 2.27; Nb -2.26 2.27 -0.01; Nb 0.00 -2.26 2.27"}}, "on the C site": {"solution energy, eV": {"against pure C": {"r²SCAN": 7.06, "PBEsol": 6.73, "RPBE": 6.91, "optB86b-vdW": 6.81}, "Nb-rich (where C vacancies cost nothing)": {"r²SCAN": 6.99, "optB86b-vdW": 6.69}, "C-rich": {"r²SCAN": 7.06, "optB86b-vdW": 6.81}}, "agreement": "r²SCAN, PBEsol, RPBE and optB86b-vdW put its value against pure C from 6.73 to 7.06 eV, a spread of 5% of r²SCAN's value.", "in r²SCAN": {"guest's nearest atoms' distances, Å": {"Nb": [2.53, 2.53, 2.53, 2.53, 2.53, 2.53], "C": [3.18, 3.18, 3.18, 3.18, 3.18, 3.18, 3.18, 3.18, 3.19, 3.19, 3.19, 3.19]}, "guest's Bader charge, e": -0.38, "guest's Bader volume, Å³": 17.0, "guest's moment, μB": 0.0, "relaxation volume, Å³": 17.4, "those distances in the perfect crystal, Å": {"Nb": [2.24, 2.24, 2.24, 2.24, 2.24, 2.24]}, "guest's distance from the site, Å": 0.0, "largest move of a host atom, Å": 0.29, "strain energy of the fixed cell, eV": 0.2, "atoms around the guest (x y z from it, Å)": "Nb -2.53 0.01 0.01; Nb 0.00 2.53 -0.01; Nb 0.00 -0.01 2.53; Nb 0.01 0.00 -2.53; Nb 0.00 -2.53 0.01; Nb 2.53 -0.01 0.00; C -2.25 0.00 -2.25; C -2.25 -2.25 0.00; C 2.25 2.25 0.00; C 0.00 2.25 2.25; C 0.00 -2.25 -2.25; C 2.25 0.00 2.25; C -2.25 2.25 0.00; C 0.00 2.25 -2.25; C -2.25 0.00 2.25; C 2.25 0.00 -2.25; C 0.00 -2.25 2.25; C 2.25 -2.25 0.00"}}, "added, as an interstitial": {"solution energy, eV": {"r²SCAN": 11.07, "PBEsol": 10.65, "RPBE": 10.77, "optB86b-vdW": 10.8}, "agreement": "r²SCAN, PBEsol, RPBE and optB86b-vdW put it from 10.65 to 11.07 eV, a spread of 4% of r²SCAN's value.", "in r²SCAN": {"form": "The guest is on a site of C, 0.08 Å from its centre. An atom of C (2.2 Å from the guest) lies off the sites, 1.5 Å from an atom of C.", "guest's nearest atoms' distances, Å": {"C": [2.16], "Nb": [2.51, 2.52, 2.56, 2.57, 2.57, 2.61]}, "guest's Bader charge, e": -0.16, "guest's Bader volume, Å³": 16.0, "guest's moment, μB": 0.0, "relaxation volume, Å³": 25.1, "atoms around the guest (x y z from it, Å)": "C 1.05 -1.57 -1.06; Nb 0.01 0.09 2.51; Nb -2.52 0.10 -0.04; Nb 0.04 2.56 -0.05; Nb 2.56 0.13 -0.17; Nb 0.11 0.14 -2.57; Nb -0.23 -2.59 0.22; C 2.11 -2.19 -0.18; C 0.17 -2.18 -2.12; C 2.26 0.05 2.18; C -2.23 0.07 2.22; C -2.19 0.06 -2.28; C 0.03 2.30 2.20; C 0.00 -2.22 2.29; C -2.30 -2.21 -0.01; C -2.22 2.30 -0.04; C 2.29 2.31 -0.06; C 0.04 2.32 -2.31; C 2.39 0.12 -2.40", "strain energy of the fixed cell, eV": 0.42}}}, "compared": {"Nb-rich (where C vacancies cost nothing)": {"lowest of these sites": {"r²SCAN": "Nb site", "optB86b-vdW": "Nb site"}, "each route's highest saddle over the guest on its lowest site, eV": {"as an interstitial": {"r²SCAN": 10.8, "optB86b-vdW": 10.55}, "by Nb vacancies": {"r²SCAN": 7.09, "optB86b-vdW": 7.41}, "by C vacancies": {"r²SCAN": 6.21, "optB86b-vdW": 5.6}}, "lowest of these routes": {"r²SCAN": "by C vacancies", "optB86b-vdW": "by C vacancies"}}, "C-rich": {"lowest of these sites": {"r²SCAN": "Nb site", "optB86b-vdW": "Nb site"}, "each route's highest saddle over the guest on its lowest site, eV": {"as an interstitial": {"r²SCAN": 10.87, "optB86b-vdW": 10.67}, "by Nb vacancies": {"r²SCAN": 7.03, "optB86b-vdW": 7.28}, "by C vacancies": {"r²SCAN": 6.4, "optB86b-vdW": 5.97}}, "lowest of these routes": {"r²SCAN": "by C vacancies", "optB86b-vdW": "by C vacancies"}}}, "notes_on_the_results": {"doubts": ["In PBEsol and RPBE, unlike r²SCAN, this ideal crystal would gain by forming vacancies or its elements at any chemical potentials, so they have no values at the limits. In PBEsol that may come only from a slight distortion of the perfect supercell.", "The route as an interstitial has doubts, which its own record lists.", "The route by Nb vacancies has doubts, which its own record lists.", "The route by C vacancies has doubts, which its own record lists."]}, "run_times": ["r²SCAN relaxation of the perfect supercell, in our DFT code (128 atoms): 99 s on 16 vCPUs (AMD EPYC).", "r²SCAN single points at the full cutoff, on the fine mesh with a search for lower electronic states, and on the coarse mesh, in our DFT code (128 atoms): 658 s on 16 vCPUs (AMD EPYC).", "single points in PBEsol, RPBE, optB86b-vdW, in our DFT code (128 atoms): 96 s on 8 vCPUs (AMD EPYC).", "relaxations of a reference crystal or molecule in each functional, in our DFT code, 8 runs (1 to 8 atoms): 4 to 25 s each on 8 vCPUs (AMD EPYC).", "a search for single sites' forms with the learned potential PET-OMat-S 1.0, which only proposes structures, 2 runs (128 atoms): 85 to 88 s each on 4 vCPUs (AMD EPYC).", "r²SCAN relaxations of one site, in our DFT code, 2 runs (128 atoms): 103 to 155 s each on 8 vCPUs (AMD EPYC 9755).", "r²SCAN single points at the full cutoff, on the fine mesh with a search for lower electronic states, and on the coarse mesh, in our DFT code, 6 runs (128 to 129 atoms): 24 to 30 s each on one H100.", "single points in PBEsol, RPBE, optB86b-vdW, in our DFT code, 3 runs (128 to 129 atoms): 10 to 22 s each on one H100.", "a search for forms and paths with the learned potential PET-OMat-S 1.0, which only proposes structures (129 atoms): 1,552 s on 8 vCPUs (AMD EPYC).", "a stretch of the search for the lowest path, which is many r²SCAN relaxations and elastic bands, in our DFT code, 2 runs (129 atoms): 200 to 237 s each on one H100.", "a search for forms and paths with the learned potential PET-MAD-S 1.6, which only proposes structures (129 atoms): 7,387 s on 8 vCPUs (AMD EPYC)."]}